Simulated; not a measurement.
{"formula": "Ga3AlP4", "space_group": "P-43m", "property": "point defect", "of": {"defect": "Mg on Al's site"}, "method": {"name": "r²SCAN supercell at one k-point, searched from several starting structures in PBEsol, corrected for its size, and set against HSE06's band edges, with the energies of the states that are stable or nearly so from a larger supercell of 96 atoms", "program": "VASP 6.6.1, with our DFT code for the band edges and the permittivity, and pydefect 0.10.1 for the correction", "known_error": "Twenty-four acceptors' levels were 0.26 eV from measured ones on average, and mostly too deep; formation energies were 0.5 eV off for Schottky and Frenkel pairs, nearly all in halides, and a like calculation of neutral oxygen vacancies was 0.8 eV off; those tests had no larger supercell, with which 21 acceptors' error fell from 0.22 to 0.16 eV."}, "notes": ["Only the nearest neighbours are listed, so longer bonds may be left out.", "The remaining notes are on the crystal's structure and ground state.", "The gap in r²SCAN is typically 20 to 30% too narrow, by our tests."], "caution": "Some of these results are doubtful; see the notes after them.", "values": {"host_band_gap_eV": 2.29, "stable_charges": [0, -1], "transition_levels": [{"charges": "0/-1", "above_valence_band_eV": 0.08, "below_conduction_band_eV": 2.22, "kind": "shallow acceptor"}], "formation_energy_with_fermi_level_at_valence_band_top_eV": {"0": 1.63, "-1": 1.7}, "formation_energy_with_fermi_level_in_mid_gap_eV": 0.56, "growth_for_these_energies": {"favours_the_defect": "most", "chemical_potentials_from_elements_at_0_K_eV": {"Mg": -1.25, "Al": -1.3}, "in_equilibrium_with": ["solid GaP from the Materials Project", "solid Mg₃P₂ from the Materials Project", "solid MgP₄ from the Materials Project"]}}, "structure": {"cell": {"a": 5.46}, "sites": [["Ga", "3c", 0, 0.5, 0.5], ["Al", "1a", 0, 0, 0], ["P", "4e", 0.25, 0.25, 0.25]], "relaxed_in": "r²SCAN", "starting_structure": "an ordered model of a disordered alloy, made by putting other elements into a structure from the Materials Project or the Crystallography Open Database and relaxing it with the learned potential PET-OMat"}, "ground_state": {"method": "r²SCAN", "program": "our DFT code", "energy_above_hull_meV_per_atom": 3, "magnetic_order": "none"}, "notes_on_the_results": {"notes": ["Charges from +3 to −1 were calculated, in a supercell of 48 atoms whose images lie 9.5 Å apart. There, at one mean-value k-point, away from Γ, VASP relaxed 13 defect structures with PBEsol, and then, with r²SCAN, the best at each charge that the defect held. A relaxation stops, often at its first step in the second functional, once it is predicted to gain under 4 meV more in the first or 8 meV in the second, and that gain is counted. One that runs out of steps may have up to 50 meV left. The size correction (after Kumagai and Oba) uses a static permittivity of 10.9.", "Aligned by the mean electrostatic potential, HSE06's valence-band top lies 0.27 eV below r²SCAN's, and its conduction-band bottom 0.13 eV above r²SCAN's, whose gap is 1.89 eV with the supercell's settings. Unless it is said below, a deep level stays put while those edges move, so its depth changes by that edge's shift.", "With r²SCAN, VASP also relaxed the states that are stable or nearly so in a larger supercell, of 96 atoms whose images lie 13.4 Å apart, and corrected them likewise. That changed their energies by +0.02 eV at −1. The results include those changes, while the structures and any other state's energy are the first cell's. Counting from the valence-band top, the first cell alone gave (0/−1) shallow, about 0.076 eV from the valence-band top by a hydrogen-like model.", "The level (0/−1) is shallow: no deeper state of its hole was found by a search that began in PBEsol, and a hydrogen-like model with a calculated band mass of 0.67 free-electron masses binds it by roughly 0.076 eV.", "At a charge of −1, it has 4 P at 2.46 Å, where Al had 4 P at 2.36 Å.", "These energies put the crystal 3 meV per atom above its competing phases of other formulas, which is within the functional's error, so it is taken as level with them, which narrows the chemical potentials' range or fixes them.", "With the Fermi level at the valence-band top, the formation energy is 4.67 eV at a charge of +3, 3.61 eV at +2 and 2.87 eV at +1. By these runs those charges are never stable, and in a larger cell the defect may not keep them.", "With the Fermi level less than 0.59 eV below the conduction-band bottom its energy is below zero, so it would form until it had pushed the Fermi level back."]}, "run_times": {"this_property": ["Our DFT code, r²SCAN single point (8 atoms, 54 k-points): 4 s on 4 vCPUs (AMD EPYC).", "Our DFT code, HSE06 single point with band energies (8 atoms, 54 k-points, bands at 2 k-points): 17 s on 16 vCPUs (AMD EPYC).", "Our DFT code, r²SCAN single point with band energies (8 atoms, 108 k-points, bands at 4 k-points): 5 s on 4 vCPUs (AMD EPYC).", "Our DFT code, r²SCAN DFPT Γ-point phonons, permittivity and Born charges with their ground state (8 atoms, 5×5×5 k-mesh, 5×5×5 k-mesh for the density and further k-points of its own for the field's response): 19 s on 16 vCPUs (AMD EPYC).", "pydefect, finite-size charge corrections, 18 runs: 2 to 3 s each on 4 vCPUs (AMD EPYC), summing to 41 s.", "Its runs, timed or not, include those on the perfect crystal, and any on an element, but not those behind its hull of competing phases."]}}